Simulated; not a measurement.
{"material": "amorphous Nd₂O₃ on monolayer MoSe₂", "family": "amorphous insulators on monolayer channels", "design": {"channel": "MoSe2", "host": "Nd", "guest": null, "share": 0.4, "nitrogen": 0}, "what": "one periodic stack of partly crystallised Nd₂O₃ and monolayer MoSe₂, with two interfaces", "formula": "Mo12Nd44H8O70Se24", "method": "A stack is periodic, with one perfect trigonal prismatic sheet of 12 formula units between the two faces of a film of the insulator. The film was melted and quenched alone by the learned potential PET-MAD, with every mass set to 25 u, and four hydrogens on each face, which extra anions balance (two H₂O in an oxide). Restraints kept it within 21 Å, the anions apart, and each hydrogen on an anion near its face. That potential, with D3's dispersion, laid the sheet on the film and set the stack's height. Then r²SCAN+rVV10 relaxed its atoms for up to about eight steps at Γ, and r²SCAN at one other k-point lined up the sheet and the film's middle by the potentials at their atoms. The insulator's edges are medians over 6 cells of the glass alone, which PET-MAD quenched and r²SCAN relaxed. They are from PBE0 with 1/ε∞ of exact exchange, in one snapshot of PET-MAD's zero-point and 300 K vibrations. The sheet is cut from the 2H crystal, as r²SCAN+rVV10 relaxes that. Its edges are the free sheet's in HSE06, each moved as spin–orbit coupling moves r²SCAN's. The code is our DFT code, but for the crystal, the spin–orbit shifts and the glass's ε∞, which are VASP's.", "check_against_measurements": {"summary": "This method failed its check, against 20 barriers for holes by photoemission on MoS₂ and WS₂ of one or more layers. A change of insulator was 1.31 eV off (root mean square), where 0.5 was allowed and predicting no change gives 1.28. The values were 1.0 eV off, and the worst, one each of TiO₂ and ZnO, 2.5 eV. Three changes of channel on silica were 0.95 eV off, against 0.57. Six conduction edges by internal photoemission were from 0.4 eV too low to 1.4 eV too high. These figures are from before hydrogen was tethered to the anions in the melt. The channel's gap, which the barrier for electrons subtracts, is unchecked, as are the density, the permittivity and the bonds.", "properties": {}}, "known_limit": "Where our DFT code holds a lanthanide's 4f shell in the core, it uses pslibrary's PAW files with an added f projector. That projector was set by agreement with VASP, so a repeat in VASP isn't wholly independent.", "caveats": ["The barriers rest on the dipoles of the film's faces, which the potential and the assumed amount of hydrogen set, and the standard errors leave that out. The potential feels no long-range field, and nothing keeps a film unpolarised. So a stack's barriers are for the film's middle, between faces whose own can differ by 2 eV. An insulator that is grown on a sheet may meet it quite differently, and its screening of the sheet's gap isn't included.", "A stack has a gap if r²SCAN gives it over 0.3 eV at its one k-point. The others are averaged in, and the mean is unsound if they are the majority.", "The learned potential treated Nd as La. DFT has Nd with its 4f shell in the core, so the edges leave out any 4f levels.", "By our own rule, a cell is partly crystallised if its cations' strongest Bragg peak is over half a perfect crystal's. Glassy ones have 0.15 to 0.4 of it, and some lie between.", "The hybrid's gaps of these glasses can miss those of real films by about 2 eV either way. Silica's is 9.9 eV against a measured 8.9 (Afanas'ev and Stesmans, 2000).", "The quick quench leaves defects in some films, such as molecules of water, or silicon with under four anions."], "caution": "Some of these results are doubtful; see the notes after them.", "this_stack": {"electron_barrier_ev": 3.515, "hole_barrier_ev": -0.362, "r2scan_gap_at_one_k_point_ev": 0.407}, "mean_of_all_stacks": {"electron_barrier_ev": 3.216, "hole_barrier_ev": -0.063, "percent_with_a_gap": 87.5}, "partly_crystallised": true, "strongest_bragg_peak_of_the_cations": 0.808, "closest_pair_across_without_hydrogen": {"atoms": "Se–O", "angstrom": 3.06}, "hydrogens_on_no_anion": 0, "oxygens_with_two_or_more_hydrogens": 0, "quench_ps": 15.0, "structure_from_learned_potential": {"lattice_angstrom": [[11.46, 0.0, 0.0], [-5.73, 9.924, 0.0], [0.0, 0.0, 25.607]], "sites_fractional": [["Mo", 0.1862, 0.672, 0.0615], ["Se", 0.8563, 0.341, 0.9974], ["Se", 0.8548, 0.343, 0.1241], ["Mo", 0.355, 0.0105, 0.0604], ["Se", 0.023, 0.675, 0.9955], ["Se", 0.0204, 0.676, 0.1245], ["Mo", 0.1878, 0.1771, 0.0592], ["Se", 0.8538, 0.8424, 0.9951], ["Se", 0.8553, 0.8406, 0.1257], ["Mo", 0.3546, 0.5086, 0.0607], ["Se", 0.0204, 0.1753, 0.9953], ["Se", 0.0236, 0.1761, 0.1255], ["Mo", 0.5238, 0.8411, 0.0615], ["Se", 0.1889, 0.5091, 0.9958], ["Se", 0.1884, 0.5075, 0.1264], ["Mo", 0.5215, 0.3418, 0.0596], ["Se", 0.188, 0.0082, 0.995], ["Se", 0.185, 0.0098, 0.1226], ["Mo", 0.6891, 0.6759, 0.0604], ["Se", 0.3556, 0.3434, 0.995], ["Se", 0.355, 0.3414, 0.1244], ["Mo", 0.8575, 0.0087, 0.0612], ["Se", 0.5222, 0.6763, 0.9964], ["Se", 0.5225, 0.6743, 0.1259], ["Mo", 0.6871, 0.1749, 0.0609], ["Se", 0.355, 0.8405, 0.9992], ["Se", 0.355, 0.8417, 0.1246], ["Mo", 0.855, 0.5097, 0.0601], ["Se", 0.5219, 0.1742, 0.9951], ["Se", 0.5204, 0.1761, 0.125], ["Mo", 0.0195, 0.8413, 0.0596], ["Se", 0.6885, 0.5092, 0.9951], ["Se", 0.6878, 0.5081, 0.1247], ["Mo", 0.024, 0.342, 0.0609], ["Se", 0.6895, 0.0083, 0.9977], ["Se", 0.6907, 0.0097, 0.1252], ["Nd", 0.7141, 0.1153, 0.7127], ["Nd", 0.2894, 0.148, 0.2847], ["O", 0.1322, 0.9239, 0.333], ["Nd", 0.518, 0.6134, 0.4871], ["O", 0.2018, 0.9801, 0.6444], ["O", 0.1533, 0.2979, 0.3213], ["O", 0.8769, 0.0497, 0.7223], ["O", 0.1179, 0.0427, 0.7698], ["O", 0.8893, 0.4951, 0.6681], ["O", 0.1439, 0.5728, 0.3235], ["O", 0.5093, 0.9175, 0.5827], ["Nd", 0.3488, 0.4882, 0.7732], ["O", 0.4714, 0.423, 0.437], ["O", 0.4687, 0.0241, 0.7026], ["Nd", 0.6068, 0.1564, 0.3678], ["O", 0.4139, 0.391, 0.2858], ["O", 0.9165, 0.3208, 0.2499], ["Nd", 0.7797, 0.7305, 0.5909], ["O", 0.8273, 0.2379, 0.784], ["O", 0.6783, 0.0321, 0.3028], ["Nd", 0.6829, 0.4653, 0.714], ["Nd", 0.2196, 0.9767, 0.4174], ["O", 0.1411, 0.7493, 0.7454], ["Nd", 0.2312, 0.8026, 0.3015], ["O", 0.7512, 0.3459, 0.8799], ["O", 0.3709, 0.9771, 0.8164], ["Nd", 0.4825, 0.9348, 0.4871], ["O", 0.4256, 0.7816, 0.2752], ["O", 0.272, 0.9007, 0.5235], ["O", 0.442, 0.6697, 0.709], ["O", 0.6354, 0.1833, 0.5448], ["Nd", 0.6065, 0.806, 0.8558], ["O", 0.3758, 0.504, 0.567], ["Nd", 0.5892, 0.4964, 0.3475], ["O", 0.6252, 0.5802, 0.6526], ["Nd", 0.0615, 0.7345, 0.6624], ["Nd", 0.9992, 0.4806, 0.8019], ["O", 0.6675, 0.6979, 0.3018], ["Nd", 0.1269, 0.9757, 0.5443], ["Nd", 0.2208, 0.6072, 0.4105], ["O", 0.6801, 0.8621, 0.6438], ["O", 0.6134, 0.9303, 0.7788], ["O", 0.8695, 0.2803, 0.3709], ["O", 0.596, 0.5732, 0.7737], ["Nd", 0.9958, 0.7971, 0.7941], ["O", 0.8644, 0.9618, 0.3584], ["Nd", 0.1348, 0.2892, 0.5349], ["Nd", 0.2887, 0.8058, 0.8783], ["O", 0.9486, 0.9779, 0.5914], ["O", 0.8519, 0.6239, 0.3597], ["O", 0.5612, 0.2839, 0.7941], ["O", 0.6864, 0.7128, 0.4236], ["O", 0.1374, 0.394, 0.4577], ["Nd", 0.37, 0.8105, 0.7465], ["Nd", 0.953, 0.1038, 0.8056], ["Nd", 0.8373, 0.9434, 0.4491], ["O", 0.4409, 0.0545, 0.3036], ["Nd", 0.7589, 0.0337, 0.5785], ["O", 0.8244, 0.8555, 0.8141], ["Nd", 0.5196, 0.289, 0.4914], ["O", 0.367, 0.6954, 0.8236], ["Nd", 0.4349, 0.0644, 0.6117], ["O", 0.6645, 0.3496, 0.3221], ["O", 0.2143, 0.6542, 0.6275], ["Nd", 0.8933, 0.3245, 0.4611], ["O", 0.1824, 0.1544, 0.4764], ["Nd", 0.6198, 0.1193, 0.8421], ["O", 0.3646, 0.3212, 0.7194], ["Nd", 0.9243, 0.1569, 0.3083], ["O", 0.6778, 0.5365, 0.5302], ["O", 0.8369, 0.5529, 0.7868], ["Nd", 0.3009, 0.5066, 0.2832], ["O", 0.3566, 0.6972, 0.4891], ["Nd", 0.8968, 0.4675, 0.3152], ["O", 0.6823, 0.8174, 0.5298], ["O", 0.9913, 0.8609, 0.4667], ["Nd", 0.6555, 0.476, 0.8445], ["O", 0.3608, 0.2001, 0.5671], ["O", 0.9884, 0.7218, 0.5723], ["O", 0.1417, 0.4686, 0.7394], ["Nd", 0.5287, 0.9912, 0.2393], ["O", 0.6407, 0.9694, 0.4223], ["Nd", 0.0519, 0.0551, 0.6741], ["O", 0.9066, 0.7942, 0.6985], ["Nd", 0.3546, 0.1242, 0.7533], ["O", 0.5842, 0.2947, 0.6473], ["O", 0.2986, 0.8303, 0.3925], ["O", 0.7241, 0.3735, 0.4453], ["O", 0.9019, 0.1413, 0.5053], ["Nd", 0.4107, 0.3708, 0.6282], ["Nd", 0.6975, 0.7856, 0.7256], ["Nd", 0.8419, 0.6228, 0.4516], ["O", 0.071, 0.6793, 0.8522], ["O", 0.1519, 0.2756, 0.6298], ["Nd", 0.0643, 0.4151, 0.6555], ["O", 0.0201, 0.5722, 0.4583], ["O", 0.3885, 0.5718, 0.3665], ["O", 0.2918, 0.9578, 0.226], ["Nd", 0.1479, 0.6569, 0.5373], ["O", 0.8287, 0.22, 0.6375], ["O", 0.9918, 0.6788, 0.2587], ["O", 0.1294, 0.3469, 0.8346], ["Nd", 0.7777, 0.3786, 0.5908], ["Nd", 0.9036, 0.8135, 0.3055], ["Nd", 0.4508, 0.7097, 0.6175], ["O", 0.4891, 0.5396, 0.8708], ["O", 0.3217, 0.1753, 0.37], ["O", 0.7957, 0.0601, 0.8745], ["Nd", 0.2512, 0.3121, 0.4028], ["O", 0.4586, 0.0987, 0.4426], ["O", 0.0024, 0.4196, 0.5597], ["Nd", 0.5943, 0.8182, 0.348], ["O", 0.0272, 0.0376, 0.2539], ["O", 0.5213, 0.9242, 0.8924], ["H", 0.9027, 0.3226, 0.2129], ["H", 0.9954, 0.6719, 0.2213], ["H", 0.0182, 0.0411, 0.2166], ["H", 0.2386, 0.9249, 0.1949], ["H", 0.4432, 0.5125, 0.9039], ["H", 0.8061, 0.0691, 0.9118], ["H", 0.7894, 0.3572, 0.9143], ["H", 0.1497, 0.3514, 0.8714]]}, "structure_after_r2scan": {"lattice_angstrom": [[11.46, 0.0, 0.0], [-5.73, 9.924, 0.0], [0.0, 0.0, 25.607]], "sites_fractional": [["Mo", 0.2044, 0.7131, 0.0616], ["Se", 0.8723, 0.3812, 0.9974], ["Se", 0.8716, 0.381, 0.1261], ["Mo", 0.3713, 0.0479, 0.0613], ["Se", 0.0384, 0.7145, 0.9964], ["Se", 0.0387, 0.7146, 0.1264], ["Mo", 0.2045, 0.2145, 0.0611], ["Se", 0.8719, 0.8811, 0.9966], ["Se", 0.8717, 0.8804, 0.1264], ["Mo", 0.3729, 0.5486, 0.0613], ["Se", 0.0376, 0.2138, 0.9962], ["Se", 0.0388, 0.2141, 0.1269], ["Mo", 0.5391, 0.8798, 0.0605], ["Se", 0.2052, 0.5472, 0.9963], ["Se", 0.2057, 0.5471, 0.1266], ["Mo", 0.5391, 0.3811, 0.0616], ["Se", 0.2049, 0.0477, 0.9961], ["Se", 0.2056, 0.0495, 0.1262], ["Mo", 0.7046, 0.7133, 0.0613], ["Se", 0.3723, 0.3811, 0.9966], ["Se", 0.3719, 0.3814, 0.1263], ["Mo", 0.872, 0.0481, 0.0617], ["Se", 0.5394, 0.7147, 0.9956], ["Se", 0.539, 0.7143, 0.1265], ["Mo", 0.7041, 0.2138, 0.0617], ["Se", 0.3713, 0.8801, 0.9962], ["Se", 0.3729, 0.8804, 0.125], ["Mo", 0.8715, 0.5483, 0.0617], ["Se", 0.5383, 0.2143, 0.9964], ["Se", 0.5373, 0.2133, 0.1269], ["Mo", 0.0392, 0.8816, 0.0615], ["Se", 0.7056, 0.5471, 0.9963], ["Se", 0.7048, 0.5476, 0.1269], ["Mo", 0.039, 0.3802, 0.0617], ["Se", 0.7046, 0.0477, 0.9966], ["Se", 0.7043, 0.0469, 0.1265], ["Nd", 0.7129, 0.0774, 0.7057], ["Nd", 0.2723, 0.1334, 0.2938], ["O", 0.1276, 0.916, 0.34], ["Nd", 0.5227, 0.614, 0.4866], ["O", 0.1997, 0.9842, 0.6396], ["O", 0.1412, 0.2887, 0.3313], ["O", 0.8857, 0.0267, 0.7182], ["O", 0.1038, 0.0052, 0.7797], ["O", 0.9016, 0.5065, 0.6519], ["O", 0.1357, 0.5665, 0.3325], ["O", 0.498, 0.9145, 0.5825], ["Nd", 0.3242, 0.4586, 0.7578], ["O", 0.4845, 0.4227, 0.4371], ["O", 0.4724, 0.0112, 0.7004], ["Nd", 0.5949, 0.1342, 0.3666], ["O", 0.4002, 0.3769, 0.2928], ["O", 0.9229, 0.3247, 0.2563], ["Nd", 0.7846, 0.74, 0.5878], ["O", 0.8026, 0.1957, 0.7811], ["O", 0.6679, 0.0193, 0.302], ["Nd", 0.7205, 0.4866, 0.6978], ["Nd", 0.2212, 0.9727, 0.423], ["O", 0.1749, 0.8108, 0.7359], ["Nd", 0.2201, 0.7933, 0.3087], ["O", 0.7301, 0.3071, 0.8763], ["O", 0.3717, 0.9319, 0.8138], ["Nd", 0.48, 0.9362, 0.4896], ["O", 0.4067, 0.76, 0.2784], ["O", 0.2636, 0.9015, 0.514], ["O", 0.4178, 0.6348, 0.6992], ["O", 0.6199, 0.1608, 0.5459], ["Nd", 0.6027, 0.7709, 0.8471], ["O", 0.3831, 0.5017, 0.564], ["Nd", 0.5868, 0.491, 0.3506], ["O", 0.6233, 0.5895, 0.647], ["Nd", 0.0712, 0.7472, 0.6565], ["Nd", 0.9705, 0.4247, 0.802], ["O", 0.6683, 0.6916, 0.3049], ["Nd", 0.1302, 0.9835, 0.5454], ["Nd", 0.2313, 0.6153, 0.4161], ["O", 0.6704, 0.872, 0.6471], ["O", 0.6036, 0.8932, 0.7714], ["O", 0.853, 0.2679, 0.3733], ["O", 0.5679, 0.5332, 0.7649], ["Nd", 0.9843, 0.7606, 0.7868], ["O", 0.8547, 0.96, 0.3619], ["Nd", 0.1301, 0.29, 0.535], ["Nd", 0.2897, 0.7619, 0.8689], ["O", 0.9538, 0.993, 0.5915], ["O", 0.842, 0.6098, 0.3671], ["O", 0.5121, 0.2202, 0.8017], ["O", 0.6901, 0.7166, 0.423], ["O", 0.1471, 0.4, 0.4576], ["Nd", 0.3695, 0.7915, 0.7399], ["Nd", 0.9383, 0.0567, 0.8024], ["Nd", 0.8306, 0.9422, 0.4519], ["O", 0.4258, 0.0407, 0.3022], ["Nd", 0.7522, 0.0332, 0.5763], ["O", 0.8089, 0.8137, 0.807], ["Nd", 0.5169, 0.2825, 0.4925], ["O", 0.3664, 0.6558, 0.817], ["Nd", 0.4448, 0.074, 0.6137], ["O", 0.6588, 0.3404, 0.3319], ["O", 0.2123, 0.6589, 0.6253], ["Nd", 0.912, 0.3351, 0.4597], ["O", 0.1867, 0.1591, 0.4797], ["Nd", 0.6063, 0.0819, 0.8349], ["O", 0.3044, 0.2636, 0.7104], ["Nd", 0.9167, 0.1516, 0.3139], ["O", 0.6831, 0.5671, 0.5283], ["O", 0.8227, 0.5077, 0.7798], ["Nd", 0.2898, 0.4989, 0.2951], ["O", 0.3564, 0.6983, 0.4959], ["Nd", 0.8902, 0.46, 0.3235], ["O", 0.6782, 0.8226, 0.5308], ["O", 0.9896, 0.8682, 0.4663], ["Nd", 0.6306, 0.4303, 0.8294], ["O", 0.3643, 0.2029, 0.567], ["O", 0.9931, 0.7382, 0.5684], ["O", 0.1182, 0.4611, 0.7364], ["Nd", 0.5068, 0.963, 0.2433], ["O", 0.6297, 0.9559, 0.4233], ["Nd", 0.0789, 0.0906, 0.6701], ["O", 0.8801, 0.7307, 0.7001], ["Nd", 0.3233, 0.07, 0.7527], ["O", 0.5928, 0.3101, 0.6387], ["O", 0.307, 0.8352, 0.3938], ["O", 0.7489, 0.3893, 0.4756], ["O", 0.8975, 0.146, 0.5039], ["Nd", 0.4142, 0.373, 0.6265], ["Nd", 0.6845, 0.7573, 0.7193], ["Nd", 0.847, 0.6292, 0.4578], ["O", 0.0687, 0.6431, 0.8413], ["O", 0.1547, 0.2927, 0.6264], ["Nd", 0.0567, 0.424, 0.6495], ["O", 0.0321, 0.5836, 0.4566], ["O", 0.3926, 0.5713, 0.3735], ["O", 0.2656, 0.9297, 0.227], ["Nd", 0.1474, 0.6663, 0.5361], ["O", 0.8262, 0.2177, 0.6348], ["O", 0.9818, 0.6713, 0.2678], ["O", 0.1083, 0.3062, 0.8262], ["Nd", 0.7786, 0.3663, 0.5791], ["Nd", 0.8981, 0.8056, 0.3197], ["Nd", 0.4474, 0.706, 0.6105], ["O", 0.5511, 0.5518, 0.8837], ["O", 0.3163, 0.1662, 0.376], ["O", 0.7808, 0.013, 0.8703], ["Nd", 0.2598, 0.3131, 0.4081], ["O", 0.4683, 0.1051, 0.4423], ["O", 0.0062, 0.4215, 0.5548], ["Nd", 0.5949, 0.8114, 0.3513], ["O", 0.0193, 0.0288, 0.2625], ["O", 0.517, 0.8843, 0.8945], ["H", 0.9005, 0.3234, 0.22], ["H", 0.9838, 0.6636, 0.2304], ["H", 0.0085, 0.0203, 0.2251], ["H", 0.1905, 0.88, 0.2037], ["H", 0.4713, 0.509, 0.9052], ["H", 0.7606, 0.015, 0.9066], ["H", 0.781, 0.331, 0.9085], ["H", 0.1385, 0.3094, 0.8616]]}, "definitions": "The barrier for holes is the channel's valence edge less the insulator's, and that for electrons is the insulator's conduction edge less the channel's. By our own rule, the glass's valence edge passes over one filled level for every 20 anions, which in oxides usually puts it 0.2 to 0.7 eV under the highest, and with nitrogen can put it further. Its conduction edge passes over up to as many empty levels that are spread over fewer than ten atoms.", "notes_on_the_results": {"caveats": ["Half or more of this design's stacks partly crystallised, so its mean barriers aren't those of a wholly amorphous insulator."]}, "run_times": ["r²SCAN and HSE06 on the channel in our DFT code, 2 runs (3 to 12 atoms): 10 to 58 s each on 16 vCPUs (AMD EPYC).", "melt, quench and vibrations of the glass with PET-MAD, 6 runs (95 atoms): 1,860 to 2,078 s each on 4 vCPUs (AMD EPYC).", "r²SCAN relaxation of the glass in our DFT code, 6 runs (95 atoms): 143 to 691 s each on 16 vCPUs (AMD EPYC, Intel Xeon).", "levels of the glass in our DFT code, once with HSE06 and twice with dielectric-dependent PBE0, 6 runs (95 atoms): 255 to 420 s each on 16 vCPUs (AMD EPYC, Intel Xeon).", "melt and quench of the film with PET-MAD, 16 runs (122 atoms): 848 to 1,740 s each on 4 vCPUs (AMD EPYC, Intel Xeon).", "relaxation of the sheet on the film with PET-MAD and D3, 16 runs (158 atoms): 372 to 625 s each on 4 vCPUs (AMD EPYC).", "r²SCAN+rVV10 relaxation of the stack in our DFT code, 16 runs (158 atoms): 96 to 203 s each on 16 vCPUs (AMD EPYC, Intel Xeon)."]}